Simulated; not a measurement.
{"formula": "LaHICl", "space_group": "P6_3mc", "property": "phonon spectrum", "method": {"name": "harmonic phonons by finite displacements in r²SCAN+rVV10", "program": "The DFT code for the forces and phonopy 4.13 for the interpolation, with our own scripts for the force constants and sums", "known_error": "In our tests of r²SCAN on insulators without moments, the highest optical frequency at Γ, without any longitudinal shift, was typically 1.3% from the measured one (91 crystals) and the entropy at 298 K 1.2% (62), with nine in ten within about 6 and 4%, but one soft polar mode was 30% too low."}, "notes": ["The force constants are from frozen waves at 8 distinct wavevectors, on a superlattice that is at least 14 Å across.", "The LO–TO splitting is from Born charges and ε∞ found by perturbation theory with r²SCAN.", "The optical frequencies at Γ are without the shift of the longitudinal modes.", "The sums over the modes are given whether or not the crystal survives to each temperature, and leave out anharmonicity and thermal expansion.", "An instability between the calculated wavevectors could be missed, as could a weak one to a uniform strain.", "The Debye temperature is that of a Debye spectrum with the same mean frequency, and can lie far from the usual one, which rests on the sound waves.", "The dispersion's lines are in the reciprocal axes of the conventional cell, and run from Γ up to the wave that doubles the primitive cell. A point with * is interpolated, which is least sure for the lowest branches, and can make a real mode imaginary. At ζ = 0 the longitudinal modes have their shift for that direction.", "The values leave out spin–orbit coupling.", "The remaining notes are on the crystal's structure and ground state.", "The gap of a halide in r²SCAN+rVV10 is typically 25 to 35% too narrow, by our tests.", "With spin–orbit coupling a gap in r²SCAN+rVV10 is usually too narrow, so it needn't be nearer the real one than the gap without."], "values": {"has_imaginary_modes": false, "highest_frequency_cm-1": 1081, "optical_frequencies_at_gamma_cm-1": [19, 19, 36, 88, 88, 91, 91, 141, 145, 164, 164, 165, 165, 216, 235, 752, 762, 983, 983, 983, 983], "highest_longitudinal_frequency_at_gamma_cm-1": 1081, "frequencies_at_zone_boundary_cm-1": {"A": [13, 13, 13, 13, 25, 25, 90, 90, 90, 90, 144, 144, 165, 165, 165, 165, 234, 234, 762, 762, 983, 983, 983, 983], "M": [60, 64, 73, 74, 97, 98, 111, 112, 116, 119, 156, 157, 159, 162, 165, 165, 206, 208, 737, 737, 961, 961, 1064, 1068], "L": [62, 62, 74, 74, 98, 98, 112, 112, 117, 117, 156, 156, 160, 160, 165, 165, 207, 207, 737, 737, 961, 961, 1066, 1066]}, "dispersion_cm-1": {"(ζ, 0, 0)": {"ζ = 0": [0, 0, 0, 19, 19, 36, 88, 88, 91, 94, 141, 145, 164, 165, 165, 197, 216, 235, 752, 762, 983, 983, 983, 1081], "ζ = 1/8*": [16, 29, 34, 35, 47, 50, 91, 93, 100, 101, 137, 141, 164, 164, 176, 195, 214, 225, 749, 755, 979, 981, 1019, 1078], "ζ = 1/4*": [34, 39, 54, 57, 81, 81, 97, 99, 118, 121, 132, 133, 161, 162, 183, 188, 210, 211, 743, 745, 971, 973, 1054, 1072], "ζ = 3/8*": [49, 57, 69, 70, 95, 96, 106, 108, 118, 122, 144, 148, 158, 158, 175, 176, 206, 208, 738, 739, 964, 965, 1064, 1067], "ζ = 1/2": [60, 64, 73, 74, 97, 98, 111, 112, 116, 119, 156, 157, 159, 162, 165, 165, 206, 208, 737, 737, 961, 961, 1064, 1068]}, "(ζ, ζ, 0)": {"ζ = 0": [0, 0, 0, 19, 19, 36, 88, 88, 91, 94, 141, 145, 164, 165, 165, 197, 216, 235, 752, 762, 983, 983, 983, 1081], "ζ = 1/6": [40, 42, 63, 65, 85, 86, 103, 104, 125, 126, 128, 132, 160, 161, 182, 185, 208, 208, 741, 743, 972, 972, 1056, 1067], "ζ = 1/4*": [58, 60, 81, 82, 95, 96, 114, 114, 124, 128, 147, 148, 154, 155, 172, 172, 201, 202, 736, 737, 970, 971, 1054, 1055], "ζ = 1/3": [65, 67, 88, 88, 97, 97, 110, 112, 140, 140, 146, 146, 155, 155, 165, 166, 198, 198, 735, 735, 974, 974, 1046, 1047], "ζ = 1/2": [60, 64, 73, 74, 97, 98, 111, 112, 116, 119, 156, 157, 159, 162, 165, 165, 206, 208, 737, 737, 961, 961, 1064, 1068]}, "(0, 0, ζ)": {"ζ = 0": [0, 0, 0, 19, 19, 36, 88, 88, 91, 91, 141, 147, 164, 164, 165, 165, 234, 235, 762, 762, 983, 983, 983, 983], "ζ = 1/8*": [4, 4, 7, 18, 18, 35, 88, 88, 91, 91, 141, 147, 164, 164, 165, 165, 234, 235, 762, 762, 983, 983, 983, 983], "ζ = 1/4*": [7, 7, 13, 17, 17, 33, 89, 89, 91, 91, 142, 146, 164, 164, 165, 165, 234, 235, 762, 762, 983, 983, 983, 983], "ζ = 3/8*": [10, 10, 16, 16, 19, 30, 89, 89, 90, 90, 143, 145, 165, 165, 165, 165, 234, 235, 762, 762, 983, 983, 983, 983], "ζ = 1/2": [13, 13, 13, 13, 25, 25, 90, 90, 90, 90, 144, 144, 165, 165, 165, 165, 234, 234, 762, 762, 983, 983, 983, 983]}}, "density_of_states": {"bin_width_cm-1": 100, "percent_of_modes": [28, 40, 8, 0, 0, 0, 0, 8, 0, 8, 8]}, "mean_frequency_cm-1": 323, "mean_frequency_by_element_cm-1": {"La": 123, "H": 920, "I": 87, "Cl": 163}, "debye_temperature_of_the_mean_frequency_K": 621, "widest_gap_cm-1": 500, "branch_groups": [{"branches": 18, "range_cm-1": [0, 235], "kinetic_energy_percent": {"Cl": 33, "I": 33, "La": 33}}, {"branches": 2, "range_cm-1": [735, 762], "kinetic_energy_percent": {"H": 99}}, {"branches": 4, "range_cm-1": [961, 1081], "kinetic_energy_percent": {"H": 100}}], "zero_point_energy_meV_per_atom": 60.2, "vibrational_free_energy_meV_per_atom": {"50 K": 59, "100 K": 55, "200 K": 36, "298 K": 8, "600 K": -115, "1000 K": -333}, "vibrational_entropy_J_per_K_mol_atoms": {"50 K": 4.7, "100 K": 12.5, "200 K": 23.7, "298 K": 31.1, "600 K": 46.0, "1000 K": 58.0}, "isochoric_heat_capacity_J_per_K_mol_atoms": {"50 K": 8.0, "100 K": 14.2, "200 K": 17.8, "298 K": 19.6, "600 K": 22.8, "1000 K": 24.0}, "isochoric_specific_heat_at_298_K_J_per_g_K": 0.26, "mean_on_site_force_constant_N_per_m": {"La": 155, "H": 51, "I": 64, "Cl": 61}, "rms_displacement_along_one_axis_at_298_K_Å": {"La": 0.101, "H": 0.163, "I": 0.118, "Cl": 0.123}, "rms_displacement_along_one_axis_at_0_K_Å": {"La": 0.036, "H": 0.139, "I": 0.042, "Cl": 0.058}, "rms_displacement_by_axis_at_298_K_Å": {"La": {"c": 0.13, "perpendicular to c": 0.083}, "H": {"c": 0.193, "perpendicular to c": 0.146}, "I": {"c": 0.123, "perpendicular to c": 0.115}, "Cl": {"c": 0.123, "perpendicular to c": 0.123}}}, "structure": {"cell": {"a": 4.132, "c": 14.163}, "sites": [["La", "2a", 0, 0, 0], ["H", "2b", "1/3", "2/3", 0.0037], ["I", "2b", "1/3", "2/3", 0.6573], ["Cl", "2b", "1/3", "2/3", 0.3794]], "relaxed_in": "r²SCAN+rVV10", "starting_structure": "a calculated one from the Open Quantum Materials Database"}, "ground_state": {"method": "r²SCAN+rVV10", "program": "dft", "energy_above_hull_meV_per_atom": 3, "magnetic_order": "none"}, "notes_on_the_results": {"notes": ["The zone's boundary is listed only where a wave doubles the cell. The softest mode there has 47% of its kinetic energy on La, 42% on I and 11% on Cl, and moves the atoms mostly perpendicular to c."]}, "run_times": {"this_property": ["r²SCAN+rVV10 single point, 9 runs (8 atoms, 72 k-points): 16 to 36 s each on 4 vCPUs (Intel Xeon), summing to 4.3 min.", "r²SCAN+rVV10 single point, 40 runs: from 12 s (16 atoms, 36 k-points) to 89 s (48 atoms, 12 k-points) on 16 vCPUs, summing to 20 min.", "r²SCAN DFPT permittivity and Born charges with their ground state (8 atoms, 72 k-points, further k-points of its own for the field's response): 45 s on 4 vCPUs (Intel Xeon).", "phonopy, phonon spectrum and thermal properties from given force constants (8 atoms): 3 s on 4 vCPUs (AMD EPYC).", "phonopy, phonon density of states from given force constants (8 atoms): 3 s on 4 vCPUs (AMD EPYC).", "phonopy, phonon dispersion from given force constants (8 atoms): 2 s on 4 vCPUs (AMD EPYC).", "Together these used 5.7 vCPU-hours."]}}